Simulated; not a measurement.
{"formula": "CdGeO3", "space_group": "Pnma", "property": "effective masses", "method": {"name": "r²SCAN without spin–orbit coupling or phonons, as the bare bands' conductivity masses, averaged over each edge's carriers at 300 K", "program": "The DFT code and BoltzTraP2 26.3.1", "known_error": "In our tests against HSE06 with spin–orbit coupling, r²SCAN's mean masses were 8% off for the electrons of 12 semiconductors and 13% off for the holes of nine, which were mostly too light."}, "notes": ["A carrier's mass is the harmonic mean over directions.", "The distance to the next band is the least at one k-point, among the states within 0.1 eV of the edge.", "The remaining notes are on the crystal's structure and ground state.", "The gap of an oxide of Zn, Cd, In or tetravalent Sn in r²SCAN is often half the real one."], "caution": "The crystal's structure or ground state is in some doubt; see the notes after the results.", "values": {"electron_mass_mₑ": 0.23, "electron_masses_by_direction_mₑ": {"along b": 0.23, "along a": 0.23, "along c": 0.24}, "electron_density_of_states_mass_mₑ": 0.23, "effective_density_of_conduction_states_at_300_K_per_cm3": 2.7e+18, "conduction_bottom_at": "Γ", "distance_to_the_next_conduction_band_eV": 2.53, "hole_mass_mₑ": 1.9, "hole_masses_by_direction_mₑ": {"along c": 1.4, "along a": 1.8, "along b": 3.3}, "hole_density_of_states_mass_mₑ": 1.9, "effective_density_of_valence_states_at_300_K_per_cm3": 6.8e+19, "valence_top_at": "Γ", "distance_to_the_next_valence_band_eV": 0.03}, "structure": {"cell": {"a": 5.279, "b": 7.445, "c": 5.225}, "sites": [["Cd", "4c", 0.0346, 0.25, 0.492], ["Ge", "4a", 0, 0, 0], ["O", "4c", 0.4746, 0.25, 0.5874], ["O", "8d", 0.2106, 0.5459, 0.7069]], "relaxed_in": "r²SCAN", "starting_structure": "a calculated one from the Materials Project"}, "ground_state": {"method": "r²SCAN", "program": "dft", "energy_above_hull_meV_per_atom": 82, "magnetic_order": "none"}, "notes_on_the_results": {"notes": ["The remaining notes are on the crystal's structure and ground state.", "Another structure of this formula, one from the Materials Project in space group I4_1/a, lies 77 meV per atom below the crystal."]}, "run_times": {"this_property": ["r²SCAN single point with band energies, 6 runs (20 atoms, 54 k-points): from 7 s (bands at 60 k-points) to 29 s (bands at 80 k-points) on 16 vCPUs, summing to 83 s.", "BoltzTraP2, band interpolation and Boltzmann transport (20 atoms, 5 bands, 369 irreducible k-points): 13 s on 4 vCPUs (Intel Xeon).", "Together these used 23 vCPU-minutes."]}}